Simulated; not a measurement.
{"series": "On β-ZrF₄(100), one Zr atom takes one OiPr after another", "what_changes": "their number", "about": "These values are gathered from the members' own records, and the series may have further members that aren't given here. A pair of members is compared in the methods that have both. The methods disagree on it if two put it in opposite orders, each by more than any stated margin, and it's otherwise too close to tell if one is within that margin. Signs are counted likewise. A percentage is null where the mean size is within the margin. Agreement between methods doesn't show that they're right.", "quantities": [{"quantity": "the energy to take up the last ligand from its acid, in eV", "methods_and_checks": ["A model of a step in thermal atomic layer etching. Materials and reagents are varied systematically, so this pair needn't be a known or workable etch. Each value is the energy of its equation's right side less the left, so a large positive one is a very unfavourable step. What isn't in square brackets is a gas. Each gas is the one written molecule, though some would condense or form dimers, as those of Al and Ga do strongly. Plane-wave PAW DFT, with no zero-point terms. Learned potentials proposed the structures, r²SCAN+rVV10 converged them, and any other method is a single point on those. RPBE has no dispersion term, so can put a state that dispersion binds, as it does a large adsorbed molecule, far too high. This sort missed our check against the temperatures at which chlorosilanes and TiCl₄ begin to etch fluoride powders, which tests only an order. Over 17 cases, the energy of an atom's whole removal from one flat face in r²SCAN+rVV10 put 28 of 38 like pairs (74%) in the measured order, where the mark was 75% and chance gives 50%. Those cases rest on seven slabs, and no other ligand or sort of surface was tested. With two or more ligands on the atom, one search alone can miss a far lower form. "], "members": [{"member": "1", "note": "[surface] + iPrOH → [Zr with 1 OiPr] + HF. OiPr is isopropoxide.", "r²SCAN+rVV10": -0.18, "HSE06-D3(BJ)": -0.26, "rev-vdW-DF2": -0.19, "RPBE": 0.15, "ωB97M-V": -0.2}, {"member": "2", "note": "[Zr with 1 OiPr] + iPrOH → [Zr with 2 OiPr] + HF. OiPr is isopropoxide.", "r²SCAN+rVV10": 0.15, "HSE06-D3(BJ)": 0.14, "rev-vdW-DF2": 0.2, "RPBE": 1.0, "ωB97M-V": 0.13}, {"member": "3", "note": "[Zr with 2 OiPr] + iPrOH → [Zr with 3 OiPr] + HF. With 3 OiPr, a ligand is mainly bonded to a neighbouring Zr atom. OiPr is isopropoxide. By a learned potential, the surface with 3 OiPr on its Zr atom and 3 F fewer is metastable by about 0.6 eV.", "r²SCAN+rVV10": 0.69, "HSE06-D3(BJ)": 0.67, "rev-vdW-DF2": 0.7, "RPBE": 1.54, "ωB97M-V": 0.61}, {"member": "4", "note": "[Zr with 3 OiPr] + iPrOH → [Zr with 4 OiPr] + HF. With 3 OiPr, a ligand is mainly bonded to a neighbouring Zr atom. With 4 OiPr, the Zr atom has moved 2.8 Å from its site, and is already partly removed. OiPr is isopropoxide. By a learned potential, the surface with 3 OiPr on its Zr atom and 3 F fewer is metastable by about 0.6 eV.", "r²SCAN+rVV10": 0.37, "HSE06-D3(BJ)": 0.18, "rev-vdW-DF2": 0.08, "RPBE": -0.2, "ωB97M-V": 0.36}], "agreement": {"margin": 0.03, "all methods but RPBE": {"on_each_member's_sign": {"agree": 4, "disagree": 0}, "on_each_pair's_order": {"agree": 5, "disagree": 1}}, "all methods": {"on_each_member's_sign": {"agree": 2, "disagree": 2}, "on_each_pair's_order": {"agree": 4, "disagree": 2}}, "HSE06-D3(BJ) against r²SCAN+rVV10": {"on_each_member's_sign": {"agree": 4, "disagree": 0}, "on_each_pair's_order": {"agree": 6, "disagree": 0}, "mean_difference": -0.075, "mean_absolute_difference_as_percent_of_the_mean_size": 21.6, "mean_absolute_difference_in_changes_between_members_as_percent_of_their_mean_size": 21.2}, "rev-vdW-DF2 against r²SCAN+rVV10": {"on_each_member's_sign": {"agree": 4, "disagree": 0}, "on_each_pair's_order": {"agree": 5, "disagree": 1}, "mean_difference": -0.06, "mean_absolute_difference_as_percent_of_the_mean_size": 25.9, "mean_absolute_difference_in_changes_between_members_as_percent_of_their_mean_size": 36.7}, "ωB97M-V against r²SCAN+rVV10": {"on_each_member's_sign": {"agree": 4, "disagree": 0}, "on_each_pair's_order": {"agree": 6, "disagree": 0}, "mean_difference": -0.0325, "mean_absolute_difference_as_percent_of_the_mean_size": 9.4, "mean_absolute_difference_in_changes_between_members_as_percent_of_their_mean_size": 7.4}, "RPBE against r²SCAN+rVV10": {"on_each_member's_sign": {"agree": 2, "disagree": 2}, "on_each_pair's_order": {"agree": 4, "disagree": 2}, "mean_difference": 0.365, "mean_absolute_difference_as_percent_of_the_mean_size": 187.1, "mean_absolute_difference_in_changes_between_members_as_percent_of_their_mean_size": 168.9}}}, {"quantity": "the energy for the atom to leave with its ligands, in eV", "methods_and_checks": ["A model of a step in thermal atomic layer etching. Materials and reagents are varied systematically, so this pair needn't be a known or workable etch. Each value is the energy of its equation's right side less the left, so a large positive one is a very unfavourable step. What isn't in square brackets is a gas. Each gas is the one written molecule, though some would condense or form dimers, as those of Al and Ga do strongly. Plane-wave PAW DFT, with no zero-point terms. Learned potentials proposed the structures, r²SCAN+rVV10 converged them, and any other method is a single point on those. RPBE has no dispersion term, so can put a state that dispersion binds, as it does a large adsorbed molecule, far too high. This sort missed our check against the temperatures at which chlorosilanes and TiCl₄ begin to etch fluoride powders, which tests only an order. Over 17 cases, the energy of an atom's whole removal from one flat face in r²SCAN+rVV10 put 28 of 38 like pairs (74%) in the measured order, where the mark was 75% and chance gives 50%. Those cases rest on seven slabs, and no other ligand or sort of surface was tested. With two or more ligands on the atom, one search alone can miss a far lower form. "], "members": [{"member": "1", "note": "[Zr with 1 OiPr] → [vacancy] + ZrF₃(OiPr).", "r²SCAN+rVV10": 3.98, "HSE06-D3(BJ)": 3.64, "rev-vdW-DF2": 3.08, "RPBE": 0.91, "ωB97M-V": 4.02}, {"member": "2", "note": "[Zr with 2 OiPr] → [vacancy] + ZrF₂(OiPr)₂.", "r²SCAN+rVV10": 4.26, "HSE06-D3(BJ)": 3.86, "rev-vdW-DF2": 3.28, "RPBE": 0.44, "ωB97M-V": 4.28}, {"member": "3", "note": "[Zr with 3 OiPr] → [vacancy] + ZrF(OiPr)₃. With 3 OiPr, a ligand is mainly bonded to a neighbouring Zr atom. By a learned potential, the surface with 3 OiPr on its Zr atom and 3 F fewer is metastable by about 0.6 eV.", "r²SCAN+rVV10": 4.06, "HSE06-D3(BJ)": 3.6, "rev-vdW-DF2": 3.03, "RPBE": -0.48, "ωB97M-V": 4.13}, {"member": "4", "note": "[Zr with 4 OiPr] → [vacancy] + Zr(OiPr)₄. With 4 OiPr, the Zr atom has moved 2.8 Å from its site, and is already partly removed. By a learned potential, the surface with 4 OiPr on its Zr atom and 4 F fewer is metastable by about 0.4 eV.", "r²SCAN+rVV10": 4.26, "HSE06-D3(BJ)": 3.93, "rev-vdW-DF2": 3.49, "RPBE": 0.37, "ωB97M-V": 4.31}], "agreement": {"margin": 0.03, "all methods but RPBE": {"on_each_member's_sign": {"agree": 4, "disagree": 0}, "on_each_pair's_order": {"agree": 4, "disagree": 1, "too_close_to_tell": 1}}, "all methods": {"on_each_member's_sign": {"agree": 3, "disagree": 1}, "on_each_pair's_order": {"agree": 2, "disagree": 4}}, "HSE06-D3(BJ) against r²SCAN+rVV10": {"on_each_member's_sign": {"agree": 4, "disagree": 0}, "on_each_pair's_order": {"agree": 4, "disagree": 1, "too_close_to_tell": 1}, "mean_difference": -0.382, "mean_absolute_difference_as_percent_of_the_mean_size": 9.2, "mean_absolute_difference_in_changes_between_members_as_percent_of_their_mean_size": 43.3}, "rev-vdW-DF2 against r²SCAN+rVV10": {"on_each_member's_sign": {"agree": 4, "disagree": 0}, "on_each_pair's_order": {"agree": 4, "disagree": 1, "too_close_to_tell": 1}, "mean_difference": -0.92, "mean_absolute_difference_as_percent_of_the_mean_size": 22.2, "mean_absolute_difference_in_changes_between_members_as_percent_of_their_mean_size": 82.7}, "ωB97M-V against r²SCAN+rVV10": {"on_each_member's_sign": {"agree": 4, "disagree": 0}, "on_each_pair's_order": {"agree": 5, "disagree": 0, "too_close_to_tell": 1}, "mean_difference": 0.045, "mean_absolute_difference_as_percent_of_the_mean_size": 1.1, "mean_absolute_difference_in_changes_between_members_as_percent_of_their_mean_size": 15.4}, "RPBE against r²SCAN+rVV10": {"on_each_member's_sign": {"agree": 3, "disagree": 1}, "on_each_pair's_order": {"agree": 2, "disagree": 3, "too_close_to_tell": 1}, "mean_difference": -3.83, "mean_absolute_difference_as_percent_of_the_mean_size": 92.5, "mean_absolute_difference_in_changes_between_members_as_percent_of_their_mean_size": 430.8}}}, {"quantity": "the energy of the whole removal from this site, in eV", "methods_and_checks": ["A model of a step in thermal atomic layer etching. Materials and reagents are varied systematically, so this pair needn't be a known or workable etch. Each value is the energy of its equation's right side less the left, so a large positive one is a very unfavourable step. What isn't in square brackets is a gas. Each gas is the one written molecule, though some would condense or form dimers, as those of Al and Ga do strongly. Plane-wave PAW DFT, with no zero-point terms. Learned potentials proposed the structures, r²SCAN+rVV10 converged them, and any other method is a single point on those. RPBE has no dispersion term, so can put a state that dispersion binds, as it does a large adsorbed molecule, far too high. This sort missed our check against the temperatures at which chlorosilanes and TiCl₄ begin to etch fluoride powders, which tests only an order. Over 17 cases, the energy of an atom's whole removal from one flat face in r²SCAN+rVV10 put 28 of 38 like pairs (74%) in the measured order, where the mark was 75% and chance gives 50%. Those cases rest on seven slabs, and no other ligand or sort of surface was tested. With two or more ligands on the atom, one search alone can miss a far lower form. "], "members": [{"member": "1", "note": "[surface] + iPrOH → [vacancy] + ZrF₃(OiPr) + HF.", "r²SCAN+rVV10": 3.8, "HSE06-D3(BJ)": 3.38, "rev-vdW-DF2": 2.88, "RPBE": 1.06, "ωB97M-V": 3.82}, {"member": "2", "note": "[surface] + 2 iPrOH → [vacancy] + ZrF₂(OiPr)₂ + 2 HF.", "r²SCAN+rVV10": 4.23, "HSE06-D3(BJ)": 3.74, "rev-vdW-DF2": 3.28, "RPBE": 1.59, "ωB97M-V": 4.21}, {"member": "3", "note": "[surface] + 3 iPrOH → [vacancy] + ZrF(OiPr)₃ + 3 HF.", "r²SCAN+rVV10": 4.71, "HSE06-D3(BJ)": 4.16, "rev-vdW-DF2": 3.73, "RPBE": 2.22, "ωB97M-V": 4.66}, {"member": "4", "note": "[surface] + 4 iPrOH → [vacancy] + Zr(OiPr)₄ + 4 HF.", "r²SCAN+rVV10": 5.29, "HSE06-D3(BJ)": 4.67, "rev-vdW-DF2": 4.28, "RPBE": 2.87, "ωB97M-V": 5.2}], "agreement": {"margin": 0.03, "all methods but RPBE": {"on_each_member's_sign": {"agree": 4, "disagree": 0}, "on_each_pair's_order": {"agree": 6, "disagree": 0}}, "all methods": {"on_each_member's_sign": {"agree": 4, "disagree": 0}, "on_each_pair's_order": {"agree": 6, "disagree": 0}}, "HSE06-D3(BJ) against r²SCAN+rVV10": {"on_each_member's_sign": {"agree": 4, "disagree": 0}, "on_each_pair's_order": {"agree": 6, "disagree": 0}, "mean_difference": -0.52, "mean_absolute_difference_as_percent_of_the_mean_size": 11.5, "mean_absolute_difference_in_changes_between_members_as_percent_of_their_mean_size": 13.3}, "rev-vdW-DF2 against r²SCAN+rVV10": {"on_each_member's_sign": {"agree": 4, "disagree": 0}, "on_each_pair's_order": {"agree": 6, "disagree": 0}, "mean_difference": -0.965, "mean_absolute_difference_as_percent_of_the_mean_size": 21.4, "mean_absolute_difference_in_changes_between_members_as_percent_of_their_mean_size": 6.1}, "ωB97M-V against r²SCAN+rVV10": {"on_each_member's_sign": {"agree": 4, "disagree": 0}, "on_each_pair's_order": {"agree": 6, "disagree": 0}, "mean_difference": -0.035, "mean_absolute_difference_as_percent_of_the_mean_size": 1.0, "mean_absolute_difference_in_changes_between_members_as_percent_of_their_mean_size": 7.3}, "RPBE against r²SCAN+rVV10": {"on_each_member's_sign": {"agree": 4, "disagree": 0}, "on_each_pair's_order": {"agree": 6, "disagree": 0}, "mean_difference": -2.57, "mean_absolute_difference_as_percent_of_the_mean_size": 57.1, "mean_absolute_difference_in_changes_between_members_as_percent_of_their_mean_size": 22.4}}}, {"quantity": "the energy of the whole removal from the bulk crystal, in eV", "methods_and_checks": ["A model of a step in thermal atomic layer etching. Materials and reagents are varied systematically, so this pair needn't be a known or workable etch. Each value is the energy of its equation's right side less the left, so a large positive one is a very unfavourable step. What isn't in square brackets is a gas. Each gas is the one written molecule, though some would condense or form dimers, as those of Al and Ga do strongly. Plane-wave PAW DFT, with no zero-point terms. Learned potentials proposed the structures, r²SCAN+rVV10 converged them, and any other method is a single point on those. RPBE has no dispersion term, so can put a state that dispersion binds, as it does a large adsorbed molecule, far too high. This sort missed our check against the temperatures at which chlorosilanes and TiCl₄ begin to etch fluoride powders, which tests only an order. Over 17 cases, the energy of an atom's whole removal from one flat face in r²SCAN+rVV10 put 28 of 38 like pairs (74%) in the measured order, where the mark was 75% and chance gives 50%. Those cases rest on seven slabs, and no other ligand or sort of surface was tested. With two or more ligands on the atom, one search alone can miss a far lower form. "], "members": [{"member": "1", "note": "[Zr's share of the crystal] + iPrOH → ZrF₃(OiPr) + HF.", "r²SCAN+rVV10": 2.95, "HSE06-D3(BJ)": 2.57, "rev-vdW-DF2": 2.21, "RPBE": 0.79, "ωB97M-V": 2.95}, {"member": "2", "note": "[Zr's share of the crystal] + 2 iPrOH → ZrF₂(OiPr)₂ + 2 HF.", "r²SCAN+rVV10": 3.37, "HSE06-D3(BJ)": 2.93, "rev-vdW-DF2": 2.61, "RPBE": 1.32, "ωB97M-V": 3.34}, {"member": "3", "note": "[Zr's share of the crystal] + 3 iPrOH → ZrF(OiPr)₃ + 3 HF.", "r²SCAN+rVV10": 3.86, "HSE06-D3(BJ)": 3.35, "rev-vdW-DF2": 3.06, "RPBE": 1.94, "ωB97M-V": 3.79}, {"member": "4", "note": "[Zr's share of the crystal] + 4 iPrOH → Zr(OiPr)₄ + 4 HF.", "r²SCAN+rVV10": 4.43, "HSE06-D3(BJ)": 3.85, "rev-vdW-DF2": 3.6, "RPBE": 2.59, "ωB97M-V": 4.33}], "agreement": {"margin": 0.03, "all methods but RPBE": {"on_each_member's_sign": {"agree": 4, "disagree": 0}, "on_each_pair's_order": {"agree": 6, "disagree": 0}}, "all methods": {"on_each_member's_sign": {"agree": 4, "disagree": 0}, "on_each_pair's_order": {"agree": 6, "disagree": 0}}, "HSE06-D3(BJ) against r²SCAN+rVV10": {"on_each_member's_sign": {"agree": 4, "disagree": 0}, "on_each_pair's_order": {"agree": 6, "disagree": 0}, "mean_difference": -0.477, "mean_absolute_difference_as_percent_of_the_mean_size": 13.1, "mean_absolute_difference_in_changes_between_members_as_percent_of_their_mean_size": 13.6}, "rev-vdW-DF2 against r²SCAN+rVV10": {"on_each_member's_sign": {"agree": 4, "disagree": 0}, "on_each_pair's_order": {"agree": 6, "disagree": 0}, "mean_difference": -0.782, "mean_absolute_difference_as_percent_of_the_mean_size": 21.4, "mean_absolute_difference_in_changes_between_members_as_percent_of_their_mean_size": 6.3}, "ωB97M-V against r²SCAN+rVV10": {"on_each_member's_sign": {"agree": 4, "disagree": 0}, "on_each_pair's_order": {"agree": 6, "disagree": 0}, "mean_difference": -0.05, "mean_absolute_difference_as_percent_of_the_mean_size": 1.4, "mean_absolute_difference_in_changes_between_members_as_percent_of_their_mean_size": 6.9}, "RPBE against r²SCAN+rVV10": {"on_each_member's_sign": {"agree": 4, "disagree": 0}, "on_each_pair's_order": {"agree": 6, "disagree": 0}, "mean_difference": -1.99, "mean_absolute_difference_as_percent_of_the_mean_size": 54.6, "mean_absolute_difference_in_changes_between_members_as_percent_of_their_mean_size": 22.1}}}]}